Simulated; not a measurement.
{"series": "Capture at the (+2/+1) level of V on a cation's site, in several hosts", "what_changes": "the host", "about": "These values are gathered from the members' own records, and the series may have further members that aren't given here. A pair of members is compared in the methods that have both. The methods disagree on it if two put it in opposite orders, each by more than any stated margin, and it's otherwise too close to tell if one is within that margin. Signs are counted likewise. A percentage is null where the mean size is within the margin. Agreement between methods doesn't show that they're right.", "quantities": [{"quantity": "the level above the valence band, in eV", "methods_and_checks": ["DFT, in supercells of 120 to 224 sites, with the screened hybrid HSE06, r²SCAN with 1/ε∞ of exact exchange (DD-r²SCAN), the middle-range hybrid HISS and plain r²SCAN. Each has its own band edges and its own curves, along the line between the two charges' minima. A small v is a vacancy. HSE06's levels passed their lab check, missing 55 measured ones, mostly in Si, Ge and GaN, by 0.13 eV on average (10% of the gap), while HISS's and r²SCAN's failed it. HSE06's differences within a host missed by 0.14 eV, nearly their own mean size, its only three in oxides were about 0.4 eV too shallow, and no gate oxide or silicon nitride was checked."], "members": [{"member": "V_Zn in wurtzite ZnO", "HSE06": 1.4, "DD-r²SCAN": 1.58, "HISS": 1.49, "r²SCAN": 0.81}, {"member": "V_In in bixbyite In₂O₃", "note": "It lies on site 2 of In's 2 kinds (6 O at a mean 2.19 Å in the crystal).", "HSE06": 1.55, "DD-r²SCAN": 1.8, "HISS": 1.57, "r²SCAN": 1.26}, {"member": "V_Sn in rutile SnO₂", "note": "Its own record has further notes."}, {"member": "V_Ga in crystalline InGaZnO₄, with Ga and Zn ordered in rows", "HSE06": 1.54, "DD-r²SCAN": 1.83, "HISS": 1.56, "r²SCAN": 1.09}, {"member": "V_Ti in anatase TiO₂", "note": "Its own record has further notes. It's outside the gap in r²SCAN. The search for starts, in HSE06 or r²SCAN, met a state well under its own lowest V_Ti(+2), at this charge or another, in which the host had rearranged further or another defect had formed. That state wasn't taken as a start.", "HSE06": 0.69, "HISS": 1.25, "r²SCAN": 0.0}, {"member": "V_La in hexagonal La₂O₃", "HSE06": 2.51, "DD-r²SCAN": 2.77, "HISS": 2.55, "r²SCAN": 2.17}, {"member": "V_Zr in monoclinic ZrO₂", "note": "Its own record has further notes. It's outside the gap in r²SCAN. The search for starts, in HSE06 or r²SCAN, met a state well under its own lowest V_Zr(+2), at this charge or another, in which the host had rearranged further or another defect had formed. That state wasn't taken as a start.", "DD-r²SCAN": 0.83, "HISS": 0.9}, {"member": "V_Al in rhombohedral LaAlO₃", "note": "Its own record has further notes.", "HSE06": 1.58, "DD-r²SCAN": 1.83, "HISS": 1.57, "r²SCAN": 1.39}, {"member": "V_Al in wurtzite AlN", "HSE06": 1.34, "HISS": 1.36, "r²SCAN": 1.17}, {"member": "V_Y in bixbyite Y₂O₃", "note": "It lies on site 2 of Y's 2 kinds (6 O at a mean 2.28 Å in the crystal).", "HSE06": 1.99, "DD-r²SCAN": 2.34, "HISS": 2.0, "r²SCAN": 1.61}, {"member": "V_Hf in monoclinic HfO₂", "note": "Its own record has further notes. It's outside the gap in r²SCAN. The search for starts, in HSE06 or r²SCAN, met a state well under its own lowest V_Hf(+2), at this charge or another, in which the host had rearranged further or another defect had formed. That state wasn't taken as a start.", "HSE06": 0.32, "DD-r²SCAN": 0.79, "HISS": 0.79, "r²SCAN": -0.29}, {"member": "V_B in cubic BN", "HSE06": 0.24, "DD-r²SCAN": 0.52, "HISS": 0.27, "r²SCAN": 0.09}, {"member": "V_Mg in rock-salt MgO", "HSE06": 1.81, "DD-r²SCAN": 2.4, "HISS": 2.0, "r²SCAN": 1.36}, {"member": "V_Al in α-Al₂O₃", "HSE06": 1.38, "DD-r²SCAN": 1.86, "HISS": 1.42, "r²SCAN": 1.12}]}, {"quantity": "the mean of the two charges' relaxation energies, in eV", "methods_and_checks": ["DFT, in supercells of 120 to 224 sites, with the screened hybrid HSE06, r²SCAN with 1/ε∞ of exact exchange (DD-r²SCAN), the middle-range hybrid HISS and plain r²SCAN. Each has its own band edges and its own curves, along the line between the two charges' minima. A small v is a vacancy. These missed their lab check: 20 in HSE06, mostly in GaN, were too large by 0.17 eV on average (53% of their mean), as an offset and not a factor, though changes within a host were good to 28%."], "members": [{"member": "V_Zn in wurtzite ZnO", "note": "r²SCAN's rests on an extended curve.", "HSE06": 1.13, "DD-r²SCAN": 1.19, "HISS": 1.28, "r²SCAN": 0.91}, {"member": "V_In in bixbyite In₂O₃", "note": "It lies on site 2 of In's 2 kinds (6 O at a mean 2.19 Å in the crystal). r²SCAN's rests on an extended curve.", "HSE06": 1.08, "DD-r²SCAN": 1.14, "HISS": 1.26, "r²SCAN": 0.83}, {"member": "V_Sn in rutile SnO₂", "note": "Its own record has further notes. HSE06's and DD-r²SCAN's rest on an extended curve.", "HSE06": 1.26, "DD-r²SCAN": 1.39, "HISS": 1.48}, {"member": "V_Ga in crystalline InGaZnO₄, with Ga and Zn ordered in rows", "note": "r²SCAN's rests on an extended curve.", "HSE06": 1.16, "DD-r²SCAN": 1.24, "HISS": 1.31, "r²SCAN": 0.97}, {"member": "V_Ti in anatase TiO₂", "note": "Its own record has further notes. HSE06's, DD-r²SCAN's and r²SCAN's rest on an extended curve.", "HSE06": 1.31, "DD-r²SCAN": 1.34, "HISS": 1.57, "r²SCAN": 0.91}, {"member": "V_La in hexagonal La₂O₃", "HSE06": 1.4, "HISS": 1.51, "r²SCAN": 1.24}, {"member": "V_Zr in monoclinic ZrO₂", "note": "Its own record has further notes. HSE06's, DD-r²SCAN's and r²SCAN's rest on an extended curve.", "HSE06": 1.15, "DD-r²SCAN": 1.24, "HISS": 1.36}, {"member": "V_Al in rhombohedral LaAlO₃", "note": "Its own record has further notes.", "DD-r²SCAN": 0.97, "HISS": 1.02, "r²SCAN": 0.82}, {"member": "V_Al in wurtzite AlN", "HSE06": 0.79, "DD-r²SCAN": 0.83, "HISS": 0.88, "r²SCAN": 0.72}, {"member": "V_Y in bixbyite Y₂O₃", "note": "It lies on site 2 of Y's 2 kinds (6 O at a mean 2.28 Å in the crystal).", "HSE06": 1.36, "DD-r²SCAN": 1.43, "HISS": 1.48, "r²SCAN": 1.14}, {"member": "V_Hf in monoclinic HfO₂", "note": "Its own record has further notes. HSE06's, DD-r²SCAN's and r²SCAN's rest on an extended curve.", "HSE06": 1.15, "DD-r²SCAN": 1.28, "HISS": 1.37}, {"member": "V_B in cubic BN", "DD-r²SCAN": 0.57, "HISS": 0.59}, {"member": "V_Mg in rock-salt MgO", "HSE06": 1.27, "DD-r²SCAN": 1.38, "HISS": 1.38, "r²SCAN": 1.16}, {"member": "V_Al in α-Al₂O₃", "HSE06": 1.26, "DD-r²SCAN": 1.38, "HISS": 1.39, "r²SCAN": 1.11}]}, {"quantity": "the classical barrier to capturing an electron, in eV, where the level is in the gap and the curves give one under 2.5", "methods_and_checks": ["DFT, in supercells of 120 to 224 sites, with the screened hybrid HSE06, r²SCAN with 1/ε∞ of exact exchange (DD-r²SCAN), the middle-range hybrid HISS and plain r²SCAN. Each has its own band edges and its own curves, along the line between the two charges' minima. A small v is a vacancy. These missed their lab check: half of 16 in HSE06 were 0.12 to 2.3 eV where the measured activation energy is under 0.09, so a high one doesn't show that the real capture is slow."], "members": [{"member": "V_Zn in wurtzite ZnO", "note": "DD-r²SCAN's and r²SCAN's rest on an extended curve.", "HSE06": 0.0, "DD-r²SCAN": 0.06, "HISS": 0.08, "r²SCAN": 0.06}, {"member": "V_In in bixbyite In₂O₃", "note": "It lies on site 2 of In's 2 kinds (6 O at a mean 2.19 Å in the crystal).", "HSE06": 0.0, "DD-r²SCAN": 0.04, "HISS": 0.06, "r²SCAN": 0.06}, {"member": "V_Sn in rutile SnO₂", "note": "Its own record has further notes."}, {"member": "V_Ga in crystalline InGaZnO₄, with Ga and Zn ordered in rows", "note": "HISS's and r²SCAN's rest on an extended curve.", "HSE06": 0.01, "r²SCAN": 0.02}, {"member": "V_Ti in anatase TiO₂", "note": "Its own record has further notes."}, {"member": "V_La in hexagonal La₂O₃", "note": "HSE06's, DD-r²SCAN's, HISS's and r²SCAN's rest on an extended curve."}, {"member": "V_Zr in monoclinic ZrO₂", "note": "Its own record has further notes. HSE06's is over 2.5."}, {"member": "V_Al in rhombohedral LaAlO₃", "note": "Its own record has further notes. HSE06's and r²SCAN's rest on an extended curve."}, {"member": "V_Al in wurtzite AlN", "note": "HSE06's is over 2.5."}, {"member": "V_Y in bixbyite Y₂O₃", "note": "It lies on site 2 of Y's 2 kinds (6 O at a mean 2.28 Å in the crystal). HSE06's rests on an extended curve."}, {"member": "V_Hf in monoclinic HfO₂", "note": "Its own record has further notes. HSE06's is over 2.5."}, {"member": "V_B in cubic BN", "note": "HSE06's is over 2.5."}, {"member": "V_Mg in rock-salt MgO", "note": "r²SCAN's rests on an extended curve."}, {"member": "V_Al in α-Al₂O₃", "note": "HSE06's is over 2.5."}]}, {"quantity": "the classical barrier to capturing a hole, in eV, where the level is in the gap and the curves give one under 2.5", "methods_and_checks": ["DFT, in supercells of 120 to 224 sites, with the screened hybrid HSE06, r²SCAN with 1/ε∞ of exact exchange (DD-r²SCAN), the middle-range hybrid HISS and plain r²SCAN. Each has its own band edges and its own curves, along the line between the two charges' minima. A small v is a vacancy. These missed their lab check: half of 16 in HSE06 were 0.12 to 2.3 eV where the measured activation energy is under 0.09, so a high one doesn't show that the real capture is slow."], "members": [{"member": "V_Zn in wurtzite ZnO", "HSE06": 0.02, "DD-r²SCAN": 0.04, "HISS": 0.01, "r²SCAN": 0.0}, {"member": "V_In in bixbyite In₂O₃", "note": "It lies on site 2 of In's 2 kinds (6 O at a mean 2.19 Å in the crystal).", "HISS": 0.05, "r²SCAN": 0.08}, {"member": "V_Sn in rutile SnO₂", "note": "Its own record has further notes. HSE06's and DD-r²SCAN's rest on an extended curve.", "DD-r²SCAN": 0.06, "HISS": 0.09}, {"member": "V_Ga in crystalline InGaZnO₄, with Ga and Zn ordered in rows", "HSE06": 0.05, "HISS": 0.02, "r²SCAN": 0.01}, {"member": "V_Ti in anatase TiO₂", "note": "Its own record has further notes. HSE06's and DD-r²SCAN's rest on an extended curve.", "HSE06": 0.07, "DD-r²SCAN": 0.03, "HISS": 0.01}, {"member": "V_La in hexagonal La₂O₃"}, {"member": "V_Zr in monoclinic ZrO₂", "note": "Its own record has further notes. DD-r²SCAN's rests on an extended curve.", "DD-r²SCAN": 0.03, "HISS": 0.04}, {"member": "V_Al in rhombohedral LaAlO₃", "note": "Its own record has further notes.", "HISS": 0.08}, {"member": "V_Al in wurtzite AlN", "HISS": 0.07, "r²SCAN": 0.08}, {"member": "V_Y in bixbyite Y₂O₃", "note": "It lies on site 2 of Y's 2 kinds (6 O at a mean 2.28 Å in the crystal).", "HISS": 0.09}, {"member": "V_Hf in monoclinic HfO₂", "note": "Its own record has further notes. DD-r²SCAN's rests on an extended curve.", "DD-r²SCAN": 0.04, "HISS": 0.06}, {"member": "V_B in cubic BN", "HSE06": 0.04, "DD-r²SCAN": 0.0, "HISS": 0.04, "r²SCAN": 0.08}, {"member": "V_Mg in rock-salt MgO", "note": "HSE06's, DD-r²SCAN's, HISS's and r²SCAN's rest on an extended curve.", "HSE06": 0.07, "HISS": 0.07, "r²SCAN": 0.01}, {"member": "V_Al in α-Al₂O₃", "HSE06": 0.01, "DD-r²SCAN": 0.07, "HISS": 0.0, "r²SCAN": 0.0}]}]}